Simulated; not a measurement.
{"property": "formation energy and charge levels of a defect in a 2D semiconductor or insulator", "host": "monolayer antimonene (buckled honeycomb)", "formula": "Sb", "defect": "I on a site of Sb", "symbol": "I_Sb", "series": ["Atoms on a site of Sb, in monolayer antimonene, with what is put in changing", "Monolayers with I on the site of an atom, with the host changing"], "method": "Plane-wave PAW DFT in our DFT code, on a free-standing monolayer that repeats only in its plane, with no symmetry and no vibrations. r²SCAN+rVV10 made 91 rough relaxations in a cell of 24 sites at one k-point, from different sites, remade bonds, random moves and net spins, and from the lowest neutral shapes among 120 relaxations in a learned potential. The search had no starts from the learned potential PET-MAD. In 3,051 other cases its starts gave a neutral form over 0.1 eV (4% of a typical gap) below the other first starts' in 1.0%, and such a form of another defect in 2.4%. That test covered only neutral states. r²SCAN+rVV10 relaxed the lowest few at each charge in the main cell of 72 sites at Γ, and HSE06, which has no dispersion here, relaxed the lowest few of those, and each charge's shape at the next. r²SCAN+rVV10 also tried HSE06's lowest. rev-vdW-DF2 relaxed only r²SCAN+rVV10's lowest, or failing that HSE06's. Each of these three functionals has its own lattice, which is held. Forces were brought under 0.025 eV/Å. The charges from −2 to +2 were tried. The screened hybrid is a single point on HSE06's structure. It is r²SCAN with a share of exact exchange that follows the sheet's calculated screening, from 7% at short range to 100% at long range. Spin–orbit coupling is only in the values that name it, which are single points with any moment along the normal. Each listed charge's lowest state in the main cell was tested by our DFT code's search for lower electronic states. A charged cell is corrected to a lone defect by our own form of the dielectric-slab correction (after Komsa and others, Phys. Rev. X 4, 031044), with r²SCAN+rVV10's static polarisabilities and the far atoms' potentials.", "lab_check_and_known_error": "This kind missed its lab check for levels, sites and ionisation energies, and passed it for the type of doping. The levels were measured by tunnelling in Mo and W dichalcogenides on substrates, while these sheets are free, and are themselves uncertain by 0.1 to 0.35 eV. With spin–orbit shifts added, HSE06's one-electron levels missed 21 measured depths by 0.30 eV on average (14% of the gap, against a mark of 10%), mostly by being shallower, and ordered 87% of clearly different pairs rightly. Its charge transition levels missed 12 by 0.29 eV (15%), the screened hybrid's by 0.27 (14%), and both ordered only 55% rightly. HSE06 had the measured type of doping in 24 of 26 cases, and the site, shape or spin in 10 of 14, some of them measured on thicker crystals, and two hosts' ionisation energies missed by 3% on average. Before doubtful measurements were set aside those were 25 of 29, 10 of 15 and, for three hosts, 6%. No formation energy was checked against a measurement. In r²SCAN+rVV10, and mostly in Mo and W dichalcogenides, a cell about twice as large moved formation energies and levels by 0.02 eV on average (under 1% of the mean energy or gap), though a shallow carrier's can move by 0.2. In that functional VASP repeated 49 formation energies to 0.02 eV on average (0.7% of their mean size), and 99 levels to under 0.01 eV (0.3% of the gap). In 59 cases from across this kind, a search with three times the starts found an HSE06 state that was over 0.1 eV lower (4% of a typical gap) at 10 of 195 charges, by up to 0.85 eV, though at none in a Mo or W dichalcogenide.", "definitions": "A defect counts as named while its guests stay near their sites and no other atom leaves its own by most of a bond. Other defects of the same atoms, such as swaps, weren't searched in full. Charge transition levels are thermodynamic, between the lowest shapes and spins found at each charge, and include the weakly screened energy of charging a sheet in vacuum. Of the band gaps, only the screened hybrid's and G₀W₀'s have that energy too, so a level just beyond another method's edge (a negative depth) can be inside a free sheet's gap. The screened hybrid's depths can be a few tenths of an eV too large, as its gap is mostly wider than G₀W₀'s and lacks spin–orbit coupling. A substrate or a dielectric would narrow the gap, and make donors and acceptors shallower. A carrier spreads over the cell if its mean weight on the outer half of the atoms is over 60% of that on all. A charge that is only such a carrier isn't counted, and a method that doesn't hold a charge has no value for its levels. A defect that is positive at mid-gap acts as a donor, and one that is negative as an acceptor, while a neutral one may still be a deep trap. There two charges are given where a level lies within 0.1 eV, and a neutral defect's spread carrier counts as given up. The screening length is 2π times the in-plane polarisability. One-electron levels are Kohn–Sham eigenvalues above that method's valence band, aligned by the far atoms with no charge correction. They're among the ten bands on either side of the last filled one, less those that spread over the cell. Without spin or spin–orbit coupling each holds two electrons. HSE06's solid reservoirs have r²SCAN+rVV10's cells, which are scaled to its own minimum unless they hold layers, chains or molecules. In a limit that is rich in one of the host's elements, the monolayer sets the other's, and no further compound is considered. A method in which the monolayer is unstable against its elements has no such limits. Heights count from the bent sheet, and nearest atoms are in Å from the defect's middle, with z along the normal. Moments are Hirshfeld's. A small v is a vacancy.", "notes": ["In HSE06 the level to the charge +2 lies well inside the valence band, and isn't listed.", "In HSE06 the level to the charge -2 lies well inside the conduction band, and isn't listed."], "host_values": {"lattice_constants_Å": {"HSE06": [4.08], "r²SCAN+rVV10": [4.071], "rev-vdW-DF2": [4.098]}, "bonds_in_HSE06_Å": {"Sb–Sb": [2.85]}, "band_gap_eV": {"HSE06": 1.8, "screened hybrid": 2.53, "r²SCAN+rVV10": 1.5, "rev-vdW-DF2": 1.22, "r²SCAN+rVV10 with spin–orbit coupling": 1.23, "G₀W₀ from r²SCAN, on HSE06's structure": 2.48}, "valence_band_from_the_vacuum_eV": {"HSE06": -5.24, "screened hybrid": -5.63, "r²SCAN+rVV10": -5.07, "rev-vdW-DF2": -4.96, "r²SCAN+rVV10 with spin–orbit coupling": -4.8}, "static_screening_length_in_r²SCAN+rVV10_Å": 31.1}, "formation_energy_when_neutral_eV": {"caution": "Some of these results are doubtful; see the notes after them.", "from solid I (Cmce) and solid Sb (R-3m)": {"HSE06": 0.73, "r²SCAN+rVV10": 0.67, "rev-vdW-DF2": 0.53}, "with Sb from the monolayer itself": {"HSE06": 0.79, "r²SCAN+rVV10": 0.86, "rev-vdW-DF2": 0.73}, "notes_on_the_results": {"caution": ["The defect overlaps its images, so this value depends on the cell's size. In r²SCAN+rVV10 it moves by +0.19 eV from Γ to the zone's boundary. The defect bends or strains the whole cell, so its energies depend on the cell's size, and a substrate would change them."]}}, "charge_with_the_Fermi_level_at_mid_gap": {"HSE06": "0", "screened hybrid": "0", "r²SCAN+rVV10": "0", "rev-vdW-DF2": "0"}, "charges_stable_within_the_gap": {"HSE06": [0, -1], "screened hybrid": [1, 0, -1]}, "charge_transition_levels": [{"transition": "(+1/0)", "caution": "Some of these results are doubtful; see the notes after them.", "from_the_vacuum_eV": {"HSE06": -5.42, "screened hybrid": -5.45, "r²SCAN+rVV10": -5.46, "rev-vdW-DF2": -5.5, "r²SCAN+rVV10 with spin–orbit coupling": -5.45}, "above_the_valence_band_eV": {"HSE06": -0.18, "screened hybrid": 0.18, "r²SCAN+rVV10": -0.39, "rev-vdW-DF2": -0.54, "r²SCAN+rVV10 with spin–orbit coupling": -0.65}, "below_the_conduction_band_eV": {"HSE06": 1.98, "screened hybrid": 2.34, "r²SCAN+rVV10": 1.89, "rev-vdW-DF2": 1.76, "r²SCAN+rVV10 with spin–orbit coupling": 1.88}, "notes_on_the_results": {"caution": ["At the charge +1 the carrier is lower when spread over the cell in r²SCAN+rVV10, where a higher state that holds it is counted."]}}, {"transition": "(0/-1)", "from_the_vacuum_eV": {"HSE06": -3.68, "screened hybrid": -3.75, "r²SCAN+rVV10": -3.71, "rev-vdW-DF2": -3.7, "r²SCAN+rVV10 with spin–orbit coupling": -3.7}, "above_the_valence_band_eV": {"HSE06": 1.56, "screened hybrid": 1.87, "r²SCAN+rVV10": 1.36, "rev-vdW-DF2": 1.26, "r²SCAN+rVV10 with spin–orbit coupling": 1.1}, "below_the_conduction_band_eV": {"HSE06": 0.24, "screened hybrid": 0.65, "r²SCAN+rVV10": 0.14, "rev-vdW-DF2": -0.04, "r²SCAN+rVV10 with spin–orbit coupling": 0.13}}], "agreement_of_the_methods": "HSE06, r²SCAN+rVV10 and rev-vdW-DF2 agree on the sign of the formation energy from the elements, and span 0.20 eV, or 27% of the largest. HSE06, screened hybrid, r²SCAN+rVV10 and rev-vdW-DF2 agree on its charge at mid-gap. From the vacuum, the 4 functionals' (+1/0) levels span 0.08 eV, or 4% of HSE06's gap. From the vacuum, the 4 functionals' (0/-1) levels span 0.07 eV, or 4% of HSE06's gap.", "states": [{"charge": 1, "method": "HSE06", "net_spin_μB": 1, "structure": "One I lies 0.58 Å outwards and 0.26 Å sideways from a site of Sb, with 2 Sb at 2.91 Å. From it, that site's other neighbours are 1 Sb at 4.01 Å. The sheet bends by 0.5 Å across the cell.", "largest_moments_μB": ["Sb 0.69"], "Bader_charges_e": ["I -0.30"], "one_electron_levels_in_the_gap_eV": {"HSE06": ["1.15: up, empty, 83% on Sb, 17% on I", "1.25: up, empty, 79% on Sb, 21% on I", "1.04: down, empty, 89% on Sb, 11% on I", "1.27 (×2): down, empty, 85% on Sb, 15% on I"], "r²SCAN+rVV10 with spin–orbit coupling": ["0.44: empty", "0.52: empty", "0.60: empty", "0.63: empty", "0.70: empty"]}, "charge_correction_eV": 0.61, "nearest_atoms": ["I 0.00 0.00 1.69", "Sb -2.06 -1.00 -0.11", "Sb 2.08 -1.00 -0.08", "Sb 0.01 2.92 -1.06", "Sb 2.14 -3.41 1.42", "Sb -2.13 -3.41 1.39", "Sb -1.97 3.81 0.74", "Sb 1.98 3.82 0.75", "Sb -4.19 0.37 1.17", "Sb 4.20 0.37 1.21"]}, {"charge": 0, "method": "HSE06", "net_spin_μB": 0, "structure": "One I lies 1.75 Å outwards and 0.79 Å sideways from a site of Sb, with 1 Sb at 2.77 Å. From it, that site's other neighbours are 2 Sb at 4.47 Å. Of the host's atoms, these have drawn together: Sb–Sb from 4.08 to 3.09 Å. The sheet bends by 0.5 Å across the cell.", "Bader_charges_e": ["I -0.40"], "one_electron_levels_in_the_gap_eV": {"HSE06": ["1.52: empty, 99% on Sb"], "r²SCAN+rVV10 with spin–orbit coupling": ["0.94 (×2): empty"]}, "nearest_atoms": ["I -0.35 -0.19 2.90", "Sb -1.60 -0.93 0.55", "Sb 2.18 -0.54 -0.78", "Sb 0.64 2.15 -0.78", "Sb 2.25 -2.89 1.00", "Sb -1.38 3.38 0.98", "Sb -1.86 -3.60 1.48", "Sb -4.05 0.19 1.45", "Sb 2.51 3.67 0.72", "Sb 4.45 0.32 0.70"], "next_states_found": [{"higher_by_eV": {"HSE06": 0.27}, "net_spin_μB": 2, "structure": "One I lies 1.39 Å outwards and 0.48 Å sideways from a site of Sb, with 1 Sb at 2.77 Å. From it, that site's other neighbours are 2 Sb at 4.26 Å. The sheet bends by 0.3 Å across the cell."}]}, {"charge": -1, "method": "HSE06", "net_spin_μB": 1, "structure": "One I lies 1.71 Å outwards and 0.72 Å sideways from a site of Sb, with 1 Sb at 2.77 Å. From it, that site's other neighbours are 2 Sb at 4.47 Å. The sheet bends by 0.5 Å across the cell.", "largest_moments_μB": ["Sb 0.36", "Sb 0.36"], "Bader_charges_e": ["I -0.41"], "one_electron_levels_in_the_gap_eV": {"HSE06": ["0.30: up, filled, 99% on Sb", "0.84: up, filled, 99% on Sb", "0.76: down, filled, 98% on Sb", "1.62: down, empty, 99% on Sb"], "r²SCAN+rVV10 with spin–orbit coupling": ["0.09: filled", "0.39: filled", "0.57: filled", "1.06: empty"]}, "charge_correction_eV": 0.63, "nearest_atoms": ["I 0.00 0.36 2.84", "Sb 0.00 1.64 0.39", "Sb -1.93 -1.49 -0.74", "Sb 1.93 -1.49 -0.74", "Sb -3.90 -0.44 1.03", "Sb 3.90 -0.44 1.02", "Sb -2.14 3.31 1.35", "Sb 2.14 3.32 1.34", "Sb 1.99 -3.84 0.81", "Sb -2.00 -3.85 0.81"], "next_states_found": [{"higher_by_eV": {"HSE06": 0.52}, "net_spin_μB": 3, "structure": "One I lies 0.83 Å outwards from a site of Sb, with 3 Sb at 3.52 Å. The sheet bends by 0.2 Å across the cell."}]}], "lowest_neutral_shapes_of_the_search": [{"method": "r²SCAN+rVV10, roughly, in the small cell", "above_the_lowest_eV": 0.0, "net_spin_μB": 0, "structure": "One I lies 1.63 Å outwards and 0.70 Å sideways from a site of Sb, with 1 Sb at 2.78 Å. From it, that site's other neighbours are 2 Sb at 4.29 and 4.35 Å. Of the host's atoms, these have drawn together: Sb–Sb from 4.07 to 3.17 Å. The sheet bends by 0.3 Å across the cell."}, {"method": "r²SCAN+rVV10, roughly, in the small cell", "above_the_lowest_eV": 0.12, "net_spin_μB": 2, "structure": "One I lies 1.07 Å outwards and 0.33 Å sideways from a site of Sb, with 1 Sb at 2.79 Å. From it, that site's other neighbours are 2 Sb at 3.92 and 4.05 Å. The sheet bends by 0.2 Å across the cell."}, {"method": "r²SCAN+rVV10, roughly, in the small cell", "above_the_lowest_eV": 0.47, "net_spin_μB": 0, "structure": "One I lies 0.93 Å outwards and 0.54 Å sideways from a site of Sb, with 2 Sb at 2.92 and 2.94 Å. From it, that site's other neighbours are 1 Sb at 4.18 Å. The sheet bends by 0.2 Å across the cell."}], "run_times": ["r²SCAN+rVV10 single point in our DFT code (24 atoms): 11 s on 4 vCPUs (AMD EPYC).", "r²SCAN+rVV10 rough relaxations of the search, up to eight in turn, in our DFT code, 21 runs (24 atoms): 42 to 1,249 s each on 4 vCPUs (AMD EPYC 9755).", "relaxations with a learned potential, and not DFT (24 atoms): 12 s on one shared H100.", "r²SCAN+rVV10 single point in our DFT code, 7 runs (72 atoms): 31 to 126 s each on 16 vCPUs (AMD EPYC, AMD EPYC 9755).", "r²SCAN+rVV10 relaxation in our DFT code, 15 runs (72 atoms): 175 to 976 s each on 16 vCPUs (AMD EPYC 9755, Intel Xeon 6975P-C, Intel Xeon Platinum 8259CL).", "HSE06 single point in our DFT code (72 atoms): 15 s on one H200.", "HSE06 relaxation in our DFT code, 17 runs (72 atoms): 14 to 51 s each on one H100.", "HSE06 search for a lower electronic state in our DFT code, 5 runs (72 atoms): 26 to 40 s each on one H100.", "r²SCAN+rVV10 search for a lower electronic state in our DFT code, 5 runs (72 atoms): 204 to 486 s each on 16 vCPUs (AMD EPYC 9755, Intel Xeon 6975P-C).", "screened hybrid single point in our DFT code (72 atoms): 30 s on one H200.", "screened hybrid single point with a search for a lower electronic state in our DFT code, 5 runs (72 atoms): 40 to 102 s each on one H100.", "rev-vdW-DF2 single point in our DFT code (72 atoms): 29 s on 16 vCPUs (AMD EPYC).", "rev-vdW-DF2 relaxation with a search for a lower electronic state in our DFT code, 5 runs (72 atoms): 177 to 413 s each on 16 vCPUs (AMD EPYC 9755, Intel Xeon 6975P-C).", "r²SCAN+rVV10 spin–orbit single point in our DFT code (72 atoms): 15 s on one H200.", "r²SCAN+rVV10 spin–orbit single point with a search for a lower electronic state in our DFT code, 5 runs (72 atoms): 11 to 32 s each on one H100."]}